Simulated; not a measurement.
{"formula": "AuP3", "space_group": "Pmmn", "property": "band gap", "method": {"name": "HSE06, without phonons or spin–orbit coupling, but for the values that name the coupling", "program": "dft", "known_error": "In our tests HSE06 closed several narrow gaps, of up to 0.3 eV, and an optical one of 0.75 eV. A zero can also be false where the real crystal has a lower symmetry."}, "structure": {"origin_choice": 2, "cell": {"a": 3.764, "b": 7.458, "c": 5.526}, "sites": [["Au", "2a", 0.25, 0.25, 0.102], ["P", "2b", 0.25, 0.75, 0.174], ["P", "4e", 0.25, 0.0016, 0.3773]], "relaxed_in": "r²SCAN", "starting_structure": "a calculated one from the Alexandria database"}, "values": {"band_gap_eV": 0.0, "band_gap_with_spin_orbit_eV": 0.0}, "ground_state": {"method": "r²SCAN", "program": "dft", "energy_above_hull_meV_per_atom": 99, "band_gap_eV": 0.0, "band_gap_with_spin_orbit_eV": 0.0, "magnetic_order": "none"}, "notes_on_the_results": {"notes": ["The valence and conduction bands overlap, by at least 0.32 eV.", "When HSE06 is made self-consistent with spin–orbit coupling, any gap is still under 0.05 eV."]}, "run_times": {"this_property": ["HSE06 single point with band energies (8 atoms, 108 k-points, bands at 12 k-points): 24 s on 16 vCPUs (Intel Xeon).", "HSE06+SOC single point with band energies (8 atoms, 108 k-points, bands at 3 k-points): 97 s on 16 vCPUs (AMD EPYC).", "Together these used 32 vCPU-minutes."]}}